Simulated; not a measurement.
{"formula": "RbLu2CuSe3S", "space_group": "Cmcm", "property": "band gap", "method": {"name": "HSE06, without phonons or spin–orbit coupling, but for the values that name the coupling", "program": "dft", "known_error": "In our tests on 80 compounds of Cu or Ag, HSE06 missed the measured gap by 0.35 eV on average, and was usually too narrow."}, "notes": ["Coordinates of k are in the reciprocal axes of the conventional cell."], "structure": {"cell": {"a": 4.02, "b": 13.915, "c": 14.011}, "sites": [["Rb", "4c", 0, 0.1022, 0.25], ["Lu", "8f", 0, 0.3658, 0.0678], ["Cu", "4c", 0, 0.8391, 0.25], ["Se", "4a", 0, 0, 0], ["Se", "8f", 0, 0.2642, 0.6087], ["S", "4c", 0, 0.4224, 0.25]], "relaxed_in": "r²SCAN", "starting_structure": "a calculated one from the Open Quantum Materials Database"}, "values": {"band_gap_eV": 2.0, "gap_type": "indirect", "valence_top_at": "Γ", "conduction_bottom_at": "zone-boundary point k = (0, 1, 0)", "least_direct_gap_eV": 2.1, "least_direct_gap_at": "zone-boundary point k = (0, 1, 0)", "band_gap_with_spin_orbit_eV": 1.97}, "ground_state": {"method": "r²SCAN", "program": "dft", "energy_above_hull_meV_per_atom": 2, "band_gap_eV": 1.35, "magnetic_order": "none"}, "notes_on_the_results": {"notes": ["The gap with spin–orbit coupling is HSE06's, less the 0.03 eV that the coupling takes from the gap in r²SCAN on this structure."]}, "run_times": {"this_property": ["HSE06 single point with band energies (16 atoms, 40 k-points, bands at 2 k-points): 40 s on 32 vCPUs (Intel Xeon).", "r²SCAN+SOC single point with band energies (16 atoms, 24 k-points, with a search for the band edges over many further k-points): 34 s on 16 vCPUs (Intel Xeon).", "Together these used 30 vCPU-minutes.", "Of these, the runs added for a study of the band edges with spin–orbit coupling (methods run: r²SCAN+SOC) used 9.1 vCPU-minutes.", "A calculation may also rest on runs that weren't added for it."]}}